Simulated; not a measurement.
{"formula": "LiYNpS4", "space_group": "Imma", "property": "magnetic ground state among collinear orders", "method": {"name": "r²SCAN+rVV10", "program": "dft", "known_error": "On compounds of Ce, Yb and the actinides in our tests, it told rightly whether a magnet has a net moment or is an antiferromagnet in 29 of 41, and gave moments to 30 of 43 that have no magnetic order."}, "notes": ["The moments are spins alone, and a site's is that within a sphere whose radius is about 0.4 of its atom's shortest bond.", "A label such as S1 counts that element's sites, in the structure's order.", "The values with spin–orbit coupling rest on a further run, with no atom moved and the spins started along c. All the others leave it out. A small change in an actinide's spin doesn't show that the coupling matters little.", "A partly filled 5f shell has several states in r²SCAN, and a calculation can end in one that is up to 0.1 eV per atom above the lowest, with another gap and another ranking of the magnetic orders.", "The moments on neptunium are the spins alone, without the orbital moment, which opposes the spin and is usually as large or larger. The real moments on neptunium, and their order, may be quite different, or they may vanish.", "The fillings of the 5f orbitals in these states weren't compared, so some of the difference between them may not be a coupling of the spins.", "r²SCAN puts the filled 5f levels of neptunium too high and the empty ones too low, so the real gap may be much wider than r²SCAN's.", "With spin–orbit coupling a gap in r²SCAN+rVV10 is usually too narrow, so it needn't be nearer the real one than the gap without."], "caution": "Some of these results are doubtful; see the notes after them.", "values": {"magnetic_order": "antiferromagnetic", "kind_of_order_is_decided_in_this_method": true, "net_moment_μB_per_formula_unit": 0.0, "site_moments_μB": {"Np": [2.93, -2.93], "S1": [0.03, -0.03], "S2": [0.05, -0.05]}, "with_spin_orbit": {"sizes_of_spin_moments_μB": {"Np": 2.78}}, "without_it_on_the_same_k_points": {"sizes_of_spin_moments_μB": {"Np": 2.93}}, "list_of_orders": [{"order": "the ground state's order (spins opposed in none of the Np–Np pairs at 4.00 Å and half at 6.79 Å)", "energy_meV_per_magnetic_atom": -105}, {"order": "spins opposed in half of the Np–Np pairs at 4.00 Å and half at 6.79 Å", "energy_meV_per_magnetic_atom": -102}, {"order": "spins opposed in all of the Np–Np pairs at 4.00 Å and half at 6.79 Å", "energy_meV_per_magnetic_atom": -99}, {"order": "spins opposed in all of the Np–Np pairs at 4.00 Å and all at 6.79 Å", "energy_meV_per_magnetic_atom": -18.3}, {"order": "parallel spins", "energy_meV_per_magnetic_atom": 0}]}, "structure": {"cell": {"a": 7.825, "b": 8.01, "c": 11.103}, "sites": [["Li", "4e", 0, 0.25, 0.6337], ["Y", "4c", 0.25, 0.25, 0.25], ["Np", "4a", 0, 0, 0], ["S", "8h", 0, 0.013, 0.2411], ["S", "8i", 0.2342, 0.25, 0.0036]], "relaxed_in": "r²SCAN+rVV10", "starting_structure": "a calculated one from the Alexandria database"}, "ground_state": {"method": "r²SCAN+rVV10", "program": "dft", "energy_above_hull_meV_per_atom": 47}, "notes_on_the_results": {"notes": ["By their coarse meshes of k-points, the list's energies can be several meV off.", "Spins are parallel out to 4.00 Å, and opposed in half of the Np–Np pairs at 6.79 Å and in all at 7.82 Å. The spins form alternating (101) layers, 6.4 Å apart.", "This is the lowest state found from eight collinear starts. The list's distances and energies, per Np, are from rougher runs with fewer k-points, on the structure relaxed from parallel spins. With the full k-points, and relaxed only where that promised a gain, this state lies 105 meV per Np below parallel spins. Relaxing this order promised next to no gain, so its structure is the one to which the parallel start relaxed. The list leaves out further states, from +13.9 up."]}}